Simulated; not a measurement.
{"formula": "Cu4AuZn", "space_group": "P6/mmm", "property": "Bader charges", "method": {"name": "r²SCAN, with Bader's analysis of the density", "program": "our DFT code", "known_error": "In our tests on over 100 crystals, our DFT code's and VASP's mean charges of an element differed by 0.01 e in the median, and by about 0.3 e at most, in perchlorates, where our DFT code's match a calculation with all the electrons."}, "notes": ["A Bader charge is not an oxidation state: in a salt it's usually smaller, and in an alloy it also counts how the atoms share the space.", "Our own script averages the atoms' charges, and gives any maximum of the density on a bond between two like atoms of a non-metal or metalloid to those atoms.", "Electrons between the atoms, as in an electride, count as an atom's unless the density has a maximum there.", "The values leave out spin–orbit coupling."], "structure": {"cell": {"a": 4.171, "c": 5.15}, "sites": [["Cu", "4h", "1/3", "2/3", 0.2563], ["Au", "1a", 0, 0, 0], ["Zn", "1b", 0, 0, 0.5]], "relaxed_in": "r²SCAN", "starting_structure": "a calculated one from the Alexandria database"}, "values": {"mean_charges_e": {"Cu": 0.06, "Au": -0.66, "Zn": 0.41}, "mean_basin_volumes_Å3": {"Cu": 11.8, "Au": 18.6, "Zn": 11.6}}, "ground_state": {"method": "r²SCAN", "program": "our DFT code", "energy_above_hull_meV_per_atom": 54, "magnetic_order": "none"}, "notes_on_the_results": {"notes": ["The remaining notes are on the crystal's structure and ground state.", "Another structure of this formula, one from Alexandria in space group P2_1/m, lies 45 meV per atom below the crystal."]}, "run_times": {"this_property": ["Our DFT code, r²SCAN single point with Bader charges (6 atoms, 1,440 k-points): 20 s on 4 vCPUs (Intel Xeon)."]}}